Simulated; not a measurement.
{"series": "A molecule breaks one of a surface atom's bonds (the etchant: HF; the proton's relay: none; the surface: α-cristobalite SiO₂(101) with 4.9 single silanols per nm²; the site: 1; the atom's end groups at first: F; the reacting element: Zr; the kind of bond: one to the solid; the earlier steps' gas: HF)", "what_changes": "the number of earlier steps on that atom", "about": "These values are gathered from the members' own records, and the series may have further members that aren't given here. A pair of members is compared in the methods that have both. The methods disagree on it if two put it in opposite orders, each by more than any stated margin, and it's otherwise too close to tell if one is within that margin. Signs are counted likewise. A percentage is null where the mean size is within the margin. Agreement between methods doesn't show that they're right.", "quantities": [{"quantity": "the barrier from the lowest earlier minimum on the surface to the saddle, in eV", "methods_and_checks": ["Plane-wave PAW DFT on slabs in VASP 6.6.1, with no zero-point terms. A learned potential proposed the structures, r²SCAN+rVV10 converged them, and any other method is a single point on those. Where 17 saddles from the same search were set against experiments, mostly for small molecules on silicon and metals, r²SCAN+rVV10's energy from the gas was off by 0.38 eV on average (70% of their mean size), and too low in 16. Against seven measured activation energies of eliminations from silanes, halodisilanes and germanes in the gas, r²SCAN+rVV10 with zero-point terms was off by 0.18 eV on average (8%), and missed our mark on the changes between like reactions (0.28 eV off, or about 100% of their mean size). On those molecules ωB97M-V (7%) and CCSD(T) (5%) met our marks. The highest step of one atom's removal didn't predict the measured activation energies of eight whole etches of Si and SiO₂, and missed our mark. Three of those, all by halogens or their atoms, had a stage for which no path to a stable product was found, and the other five were off by 0.8 eV on average (about 80%). These checks, and any counts of repeated searches, are from calculations in our DFT code, another code. The quickest 26 of 28 steps that were searched afresh in both codes had the same sort of outcome, though in one a search found only a part of the path. Their r²SCAN+rVV10 barriers and other energies differed by a mean 0.018 eV (under 2%), and by at most 0.05 eV but for two reaction energies (0.13 and 0.28 eV), whose searches probably found different products. The other 2 weren't compared. RPBE has no dispersion term, so can put a state that dispersion binds, as it does a large adsorbed molecule, far too high. The methods' agreement is therefore also counted without it. A value “on a cluster” is a hybrid's on the slab, corrected to the named method on a cluster that is cut from it, and so isn't independent of that hybrid's."], "members": [{"member": "0, (*O)₃ZrF, bond to *O (a back bond)", "note": "Its own record lists a doubt. The bond may stay as a dative one, so this is an addition across it.", "r²SCAN+rVV10": 0.38, "CCSD(T) on a cluster": 0.48, "HSE06-D3(BJ)": 0.38, "rev-vdW-DF2": 0.38, "RPBE": 0.32, "ωB97M-V on a cluster": 0.47}, {"member": "2, (*O)ZrF₃, bond to *O (a back bond)", "note": "Its own record lists a doubt. Its saddle is very loose, or another motion's.", "r²SCAN+rVV10": 0.76, "HSE06-D3(BJ)": 0.86, "rev-vdW-DF2": 0.81, "RPBE": 0.94}], "agreement": {"margin": 0.03, "all methods but CCSD(T) on a cluster and RPBE and ωB97M-V on a cluster": {"on_each_member's_sign": {"agree": 2, "disagree": 0}, "on_each_pair's_order": {"agree": 1, "disagree": 0}}, "all methods": {"on_each_member's_sign": {"agree": 2, "disagree": 0}, "on_each_pair's_order": {"agree": 1, "disagree": 0}}, "HSE06-D3(BJ) against r²SCAN+rVV10": {"on_each_member's_sign": {"agree": 2, "disagree": 0}, "on_each_pair's_order": {"agree": 1, "disagree": 0}, "mean_difference": 0.05, "mean_absolute_difference_as_percent_of_the_mean_size": 8.8, "mean_absolute_difference_in_changes_between_members_as_percent_of_their_mean_size": 26.3}, "rev-vdW-DF2 against r²SCAN+rVV10": {"on_each_member's_sign": {"agree": 2, "disagree": 0}, "on_each_pair's_order": {"agree": 1, "disagree": 0}, "mean_difference": 0.025, "mean_absolute_difference_as_percent_of_the_mean_size": 4.4, "mean_absolute_difference_in_changes_between_members_as_percent_of_their_mean_size": 13.2}, "RPBE against r²SCAN+rVV10": {"on_each_member's_sign": {"agree": 2, "disagree": 0}, "on_each_pair's_order": {"agree": 1, "disagree": 0}, "mean_difference": 0.06, "mean_absolute_difference_as_percent_of_the_mean_size": 21.1, "mean_absolute_difference_in_changes_between_members_as_percent_of_their_mean_size": 63.2}}}, {"quantity": "the largest rise on the whole way from the reactants to the products, any desorption included, in eV", "methods_and_checks": ["Plane-wave PAW DFT on slabs in VASP 6.6.1, with no zero-point terms. A learned potential proposed the structures, r²SCAN+rVV10 converged them, and any other method is a single point on those. Where 17 saddles from the same search were set against experiments, mostly for small molecules on silicon and metals, r²SCAN+rVV10's energy from the gas was off by 0.38 eV on average (70% of their mean size), and too low in 16. Against seven measured activation energies of eliminations from silanes, halodisilanes and germanes in the gas, r²SCAN+rVV10 with zero-point terms was off by 0.18 eV on average (8%), and missed our mark on the changes between like reactions (0.28 eV off, or about 100% of their mean size). On those molecules ωB97M-V (7%) and CCSD(T) (5%) met our marks. The highest step of one atom's removal didn't predict the measured activation energies of eight whole etches of Si and SiO₂, and missed our mark. Three of those, all by halogens or their atoms, had a stage for which no path to a stable product was found, and the other five were off by 0.8 eV on average (about 80%). These checks, and any counts of repeated searches, are from calculations in our DFT code, another code. The quickest 26 of 28 steps that were searched afresh in both codes had the same sort of outcome, though in one a search found only a part of the path. Their r²SCAN+rVV10 barriers and other energies differed by a mean 0.018 eV (under 2%), and by at most 0.05 eV but for two reaction energies (0.13 and 0.28 eV), whose searches probably found different products. The other 2 weren't compared. RPBE has no dispersion term, so can put a state that dispersion binds, as it does a large adsorbed molecule, far too high. The methods' agreement is therefore also counted without it. A value “on a cluster” is a hybrid's on the slab, corrected to the named method on a cluster that is cut from it, and so isn't independent of that hybrid's."], "members": [{"member": "0, (*O)₃ZrF, bond to *O (a back bond)", "note": "Its own record lists a doubt. The bond may stay as a dative one, so this is an addition across it.", "r²SCAN+rVV10": 0.38, "CCSD(T) on a cluster": 0.48, "HSE06-D3(BJ)": 0.38, "rev-vdW-DF2": 0.38, "RPBE": 0.32, "ωB97M-V on a cluster": 0.47}, {"member": "2, (*O)ZrF₃, bond to *O (a back bond)", "note": "Its own record lists a doubt.", "r²SCAN+rVV10": 1.76, "HSE06-D3(BJ)": 1.64, "rev-vdW-DF2": 1.45, "RPBE": 0.94}], "agreement": {"margin": 0.03, "all methods but CCSD(T) on a cluster and RPBE and ωB97M-V on a cluster": {"on_each_member's_sign": {"agree": 2, "disagree": 0}, "on_each_pair's_order": {"agree": 1, "disagree": 0}}, "all methods": {"on_each_member's_sign": {"agree": 2, "disagree": 0}, "on_each_pair's_order": {"agree": 1, "disagree": 0}}, "HSE06-D3(BJ) against r²SCAN+rVV10": {"on_each_member's_sign": {"agree": 2, "disagree": 0}, "on_each_pair's_order": {"agree": 1, "disagree": 0}, "mean_difference": -0.06, "mean_absolute_difference_as_percent_of_the_mean_size": 5.6, "mean_absolute_difference_in_changes_between_members_as_percent_of_their_mean_size": 8.7}, "rev-vdW-DF2 against r²SCAN+rVV10": {"on_each_member's_sign": {"agree": 2, "disagree": 0}, "on_each_pair's_order": {"agree": 1, "disagree": 0}, "mean_difference": -0.155, "mean_absolute_difference_as_percent_of_the_mean_size": 14.5, "mean_absolute_difference_in_changes_between_members_as_percent_of_their_mean_size": 22.5}, "RPBE against r²SCAN+rVV10": {"on_each_member's_sign": {"agree": 2, "disagree": 0}, "on_each_pair's_order": {"agree": 1, "disagree": 0}, "mean_difference": -0.44, "mean_absolute_difference_as_percent_of_the_mean_size": 41.1, "mean_absolute_difference_in_changes_between_members_as_percent_of_their_mean_size": 55.1}}}, {"quantity": "the saddle's energy from the gas, in eV", "methods_and_checks": ["Plane-wave PAW DFT on slabs in VASP 6.6.1, with no zero-point terms. A learned potential proposed the structures, r²SCAN+rVV10 converged them, and any other method is a single point on those. Where 17 saddles from the same search were set against experiments, mostly for small molecules on silicon and metals, r²SCAN+rVV10's energy from the gas was off by 0.38 eV on average (70% of their mean size), and too low in 16. Against seven measured activation energies of eliminations from silanes, halodisilanes and germanes in the gas, r²SCAN+rVV10 with zero-point terms was off by 0.18 eV on average (8%), and missed our mark on the changes between like reactions (0.28 eV off, or about 100% of their mean size). On those molecules ωB97M-V (7%) and CCSD(T) (5%) met our marks. The highest step of one atom's removal didn't predict the measured activation energies of eight whole etches of Si and SiO₂, and missed our mark. Three of those, all by halogens or their atoms, had a stage for which no path to a stable product was found, and the other five were off by 0.8 eV on average (about 80%). These checks, and any counts of repeated searches, are from calculations in our DFT code, another code. The quickest 26 of 28 steps that were searched afresh in both codes had the same sort of outcome, though in one a search found only a part of the path. Their r²SCAN+rVV10 barriers and other energies differed by a mean 0.018 eV (under 2%), and by at most 0.05 eV but for two reaction energies (0.13 and 0.28 eV), whose searches probably found different products. The other 2 weren't compared. RPBE has no dispersion term, so can put a state that dispersion binds, as it does a large adsorbed molecule, far too high. The methods' agreement is therefore also counted without it. A value “on a cluster” is a hybrid's on the slab, corrected to the named method on a cluster that is cut from it, and so isn't independent of that hybrid's."], "members": [{"member": "0, (*O)₃ZrF, bond to *O (a back bond)", "note": "Its own record lists a doubt. The bond may stay as a dative one, so this is an addition across it.", "r²SCAN+rVV10": -0.54, "CCSD(T) on a cluster": -0.34, "HSE06-D3(BJ)": -0.37, "rev-vdW-DF2": -0.43, "RPBE": -0.02, "ωB97M-V on a cluster": -0.38}, {"member": "2, (*O)ZrF₃, bond to *O (a back bond)", "note": "Its own record lists a doubt. Its saddle is very loose, or another motion's.", "r²SCAN+rVV10": 0.04, "HSE06-D3(BJ)": 0.21, "rev-vdW-DF2": 0.17, "RPBE": 0.59, "ωB97M-V on a cluster": 0.21}], "agreement": {"margin": 0.03, "all methods but CCSD(T) on a cluster and RPBE and ωB97M-V on a cluster": {"on_each_member's_sign": {"agree": 2, "disagree": 0}, "on_each_pair's_order": {"agree": 1, "disagree": 0}}, "all methods": {"on_each_member's_sign": {"agree": 1, "disagree": 0, "too_close_to_tell": 1}, "on_each_pair's_order": {"agree": 1, "disagree": 0}}, "HSE06-D3(BJ) against r²SCAN+rVV10": {"on_each_member's_sign": {"agree": 2, "disagree": 0}, "on_each_pair's_order": {"agree": 1, "disagree": 0}, "mean_difference": 0.17, "mean_absolute_difference_as_percent_of_the_mean_size": 58.6, "mean_absolute_difference_in_changes_between_members_as_percent_of_their_mean_size": 0.0}, "rev-vdW-DF2 against r²SCAN+rVV10": {"on_each_member's_sign": {"agree": 2, "disagree": 0}, "on_each_pair's_order": {"agree": 1, "disagree": 0}, "mean_difference": 0.12, "mean_absolute_difference_as_percent_of_the_mean_size": 41.4, "mean_absolute_difference_in_changes_between_members_as_percent_of_their_mean_size": 3.4}, "RPBE against r²SCAN+rVV10": {"on_each_member's_sign": {"agree": 1, "disagree": 0, "too_close_to_tell": 1}, "on_each_pair's_order": {"agree": 1, "disagree": 0}, "mean_difference": 0.535, "mean_absolute_difference_as_percent_of_the_mean_size": 184.5, "mean_absolute_difference_in_changes_between_members_as_percent_of_their_mean_size": 5.2}, "ωB97M-V on a cluster against r²SCAN+rVV10": {"on_each_member's_sign": {"agree": 2, "disagree": 0}, "on_each_pair's_order": {"agree": 1, "disagree": 0}, "mean_difference": 0.165, "mean_absolute_difference_as_percent_of_the_mean_size": 56.9, "mean_absolute_difference_in_changes_between_members_as_percent_of_their_mean_size": 1.7}}}, {"quantity": "the adsorption energy, in eV", "methods_and_checks": ["Plane-wave PAW DFT on slabs in VASP 6.6.1, with no zero-point terms. A learned potential proposed the structures, r²SCAN+rVV10 converged them, and any other method is a single point on those. Where 17 saddles from the same search were set against experiments, mostly for small molecules on silicon and metals, r²SCAN+rVV10's energy from the gas was off by 0.38 eV on average (70% of their mean size), and too low in 16. Against seven measured activation energies of eliminations from silanes, halodisilanes and germanes in the gas, r²SCAN+rVV10 with zero-point terms was off by 0.18 eV on average (8%), and missed our mark on the changes between like reactions (0.28 eV off, or about 100% of their mean size). On those molecules ωB97M-V (7%) and CCSD(T) (5%) met our marks. The highest step of one atom's removal didn't predict the measured activation energies of eight whole etches of Si and SiO₂, and missed our mark. Three of those, all by halogens or their atoms, had a stage for which no path to a stable product was found, and the other five were off by 0.8 eV on average (about 80%). These checks, and any counts of repeated searches, are from calculations in our DFT code, another code. The quickest 26 of 28 steps that were searched afresh in both codes had the same sort of outcome, though in one a search found only a part of the path. Their r²SCAN+rVV10 barriers and other energies differed by a mean 0.018 eV (under 2%), and by at most 0.05 eV but for two reaction energies (0.13 and 0.28 eV), whose searches probably found different products. The other 2 weren't compared. RPBE has no dispersion term, so can put a state that dispersion binds, as it does a large adsorbed molecule, far too high. The methods' agreement is therefore also counted without it. A value “on a cluster” is a hybrid's on the slab, corrected to the named method on a cluster that is cut from it, and so isn't independent of that hybrid's."], "members": [{"member": "0, (*O)₃ZrF, bond to *O (a back bond)", "note": "Its own record lists a doubt. The bond may stay as a dative one, so this is an addition across it.", "r²SCAN+rVV10": -0.92, "CCSD(T) on a cluster": -0.82, "HSE06-D3(BJ)": -0.75, "rev-vdW-DF2": -0.81, "RPBE": -0.34, "ωB97M-V on a cluster": -0.86}, {"member": "2, (*O)ZrF₃, bond to *O (a back bond)", "note": "Its own record lists a doubt.", "r²SCAN+rVV10": -0.72, "HSE06-D3(BJ)": -0.65, "rev-vdW-DF2": -0.65, "RPBE": -0.35}], "agreement": {"margin": 0.03, "all methods but CCSD(T) on a cluster and RPBE and ωB97M-V on a cluster": {"on_each_member's_sign": {"agree": 2, "disagree": 0}, "on_each_pair's_order": {"agree": 1, "disagree": 0}}, "all methods": {"on_each_member's_sign": {"agree": 2, "disagree": 0}, "on_each_pair's_order": {"agree": 0, "disagree": 0, "too_close_to_tell": 1}}, "HSE06-D3(BJ) against r²SCAN+rVV10": {"on_each_member's_sign": {"agree": 2, "disagree": 0}, "on_each_pair's_order": {"agree": 1, "disagree": 0}, "mean_difference": 0.12, "mean_absolute_difference_as_percent_of_the_mean_size": 14.6, "mean_absolute_difference_in_changes_between_members_as_percent_of_their_mean_size": 50.0}, "rev-vdW-DF2 against r²SCAN+rVV10": {"on_each_member's_sign": {"agree": 2, "disagree": 0}, "on_each_pair's_order": {"agree": 1, "disagree": 0}, "mean_difference": 0.09, "mean_absolute_difference_as_percent_of_the_mean_size": 11.0, "mean_absolute_difference_in_changes_between_members_as_percent_of_their_mean_size": 20.0}, "RPBE against r²SCAN+rVV10": {"on_each_member's_sign": {"agree": 2, "disagree": 0}, "on_each_pair's_order": {"agree": 0, "disagree": 0, "too_close_to_tell": 1}, "mean_difference": 0.475, "mean_absolute_difference_as_percent_of_the_mean_size": 57.9, "mean_absolute_difference_in_changes_between_members_as_percent_of_their_mean_size": 105.0}}}, {"quantity": "the reaction energy, in eV", "methods_and_checks": ["Plane-wave PAW DFT on slabs in VASP 6.6.1, with no zero-point terms. A learned potential proposed the structures, r²SCAN+rVV10 converged them, and any other method is a single point on those. Where 17 saddles from the same search were set against experiments, mostly for small molecules on silicon and metals, r²SCAN+rVV10's energy from the gas was off by 0.38 eV on average (70% of their mean size), and too low in 16. Against seven measured activation energies of eliminations from silanes, halodisilanes and germanes in the gas, r²SCAN+rVV10 with zero-point terms was off by 0.18 eV on average (8%), and missed our mark on the changes between like reactions (0.28 eV off, or about 100% of their mean size). On those molecules ωB97M-V (7%) and CCSD(T) (5%) met our marks. The highest step of one atom's removal didn't predict the measured activation energies of eight whole etches of Si and SiO₂, and missed our mark. Three of those, all by halogens or their atoms, had a stage for which no path to a stable product was found, and the other five were off by 0.8 eV on average (about 80%). These checks, and any counts of repeated searches, are from calculations in our DFT code, another code. The quickest 26 of 28 steps that were searched afresh in both codes had the same sort of outcome, though in one a search found only a part of the path. Their r²SCAN+rVV10 barriers and other energies differed by a mean 0.018 eV (under 2%), and by at most 0.05 eV but for two reaction energies (0.13 and 0.28 eV), whose searches probably found different products. The other 2 weren't compared. RPBE has no dispersion term, so can put a state that dispersion binds, as it does a large adsorbed molecule, far too high. The methods' agreement is therefore also counted without it. A value “on a cluster” is a hybrid's on the slab, corrected to the named method on a cluster that is cut from it, and so isn't independent of that hybrid's."], "members": [{"member": "0, (*O)₃ZrF, bond to *O (a back bond)", "note": "Its own record lists a doubt. The bond may stay as a dative one, so this is an addition across it. It's to the lowest product found, which is at another bond or site than the path. The path's own is -0.95 eV in r²SCAN+rVV10.", "r²SCAN+rVV10": -1.39, "HSE06-D3(BJ)": -1.24, "rev-vdW-DF2": -1.26, "RPBE": -0.92}, {"member": "2, (*O)ZrF₃, bond to *O (a back bond)", "note": "Its own record lists a doubt. It's to the lowest product found. The path's own is +0.90 eV in r²SCAN+rVV10.", "r²SCAN+rVV10": 0.79, "HSE06-D3(BJ)": 0.84, "rev-vdW-DF2": 0.58, "RPBE": -0.23}], "agreement": {"margin": 0.03, "all methods but RPBE": {"on_each_member's_sign": {"agree": 2, "disagree": 0}, "on_each_pair's_order": {"agree": 1, "disagree": 0}}, "all methods": {"on_each_member's_sign": {"agree": 1, "disagree": 1}, "on_each_pair's_order": {"agree": 1, "disagree": 0}}, "HSE06-D3(BJ) against r²SCAN+rVV10": {"on_each_member's_sign": {"agree": 2, "disagree": 0}, "on_each_pair's_order": {"agree": 1, "disagree": 0}, "mean_difference": 0.1, "mean_absolute_difference_as_percent_of_the_mean_size": 9.2, "mean_absolute_difference_in_changes_between_members_as_percent_of_their_mean_size": 4.6}, "rev-vdW-DF2 against r²SCAN+rVV10": {"on_each_member's_sign": {"agree": 2, "disagree": 0}, "on_each_pair's_order": {"agree": 1, "disagree": 0}, "mean_difference": -0.04, "mean_absolute_difference_as_percent_of_the_mean_size": 15.6, "mean_absolute_difference_in_changes_between_members_as_percent_of_their_mean_size": 15.6}, "RPBE against r²SCAN+rVV10": {"on_each_member's_sign": {"agree": 1, "disagree": 1}, "on_each_pair's_order": {"agree": 1, "disagree": 0}, "mean_difference": -0.275, "mean_absolute_difference_as_percent_of_the_mean_size": 68.3, "mean_absolute_difference_in_changes_between_members_as_percent_of_their_mean_size": 68.3}}}]}